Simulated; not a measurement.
{"formula": "ZrTiSnC", "space_group": "P-3m1", "property": "relaxed structure and formation energy", "method": {"name": "r²SCAN", "program": "dft", "known_error": "On alloys and other crystals with few anions or none in our tests, it missed measured formation enthalpies by 0.05 eV per atom and volumes by 1.5% on average. Its competing phases and elements may have used any of our builds. Put on one zero, their energies agreed within 0.13 meV per atom in nine of ten, but about one magnetic run in fifty ended in another state."}, "notes": ["A learned potential took the relaxation's first steps, and DFT finished it. No distortion of lower symmetry was looked for, except any that an order of spins or orbitals brings, so the crystal may be unstable against one.", "The values with spin–orbit coupling rest on a further run, with no atom moved. All the others leave it out.", "The hull is built from a list of measured and predicted phases of these elements, in the same method. Most of those were relaxed by a learned potential and then loosely by DFT, which in a few left the potential's cell as it was.", "In our tests the cohesive energies of 22 transition metals missed by 0.4 eV per atom on average, and a compound carries its elements' errors in proportion.", "The states at the Fermi level are averaged over about 0.1 eV.", "A label such as C1 counts that element's sites, in the structure's order.", "Our list of phases has no other structure of this formula, so none was compared.", "r²SCAN puts grey tin, the reference for Sn, about 0.1 eV per atom too far below white tin, the metal (against the real difference in Mehl et al., arXiv:2010.07168). So a metal's formation energy can be about 0.1 eV too high for each Sn atom, as our fit to measured intermetallics also finds, with a wide scatter. That changes its energy above the hull only where elemental Sn is a competing phase."], "structure": {"cell": {"a": 3.262, "c": 14.303}, "sites": [["Zr", "2d", "1/3", "2/3", 0.0905], ["Ti", "2d", "1/3", "2/3", 0.4242], ["Sn", "2d", "1/3", "2/3", 0.7365], ["C", "1a", 0, 0, 0], ["C", "1b", 0, 0, 0.5]], "relaxed_in": "r²SCAN", "before_relaxation": {"source": "a calculated one from the Open Quantum Materials Database", "space_group": "P-3m1", "cell": {"a": 3.269, "c": 14.362}, "sites": [["Zr", "2d", "1/3", "2/3", 0.0905], ["Ti", "2d", "1/3", "2/3", 0.4248], ["Sn", "2d", "1/3", "2/3", 0.7362], ["C", "1a", 0, 0, 0], ["C", "1b", 0, 0, 0.5]]}}, "values": {"formation_energy_eV_per_atom": -0.809, "energy_above_hull_meV_per_atom": 30, "cohesive_energy_eV_per_atom": 6.12, "band_gap_eV": 0.0, "states_at_fermi_level_per_eV_per_atom": 0.41, "unenhanced_sommerfeld_coefficient_mJ_per_K2_per_mol_of_atoms": 0.96, "density_g_per_cm3": 6.8, "volume_Å3_per_atom": 16.47, "magnetic_order": "none", "formation_energy_with_spin_orbit_eV_per_atom": -0.81, "band_gap_with_spin_orbit_eV": 0.0, "states_at_fermi_level_with_spin_orbit_per_eV_per_atom": 0.41, "dimensions_of_bonding": 3, "is_polar": false, "nearest_neighbours_Å": {"Ti–C": 2.17, "Zr–C": 2.28, "Ti–Sn": 2.97}, "neighbours": {"Zr": "3 C at 2.28 Å, 3 Sn at 3.11 Å and 9 Zr (3 at 3.20 and 6 at 3.26 Å)", "Ti": "3 C at 2.17 Å, 9 Ti (3 at 2.87 and 6 at 3.26 Å) and 3 Sn at 2.97 Å", "Sn": "3 Ti at 2.97 Å, 3 Zr at 3.11 Å and 6 Sn at 3.26 Å [anticuboctahedron]", "C1": "6 Zr at 2.28 Å [CZr₆ octahedron]", "C2": "6 Ti at 2.17 Å [CTi₆ octahedron, angles 83 to 97°]"}, "lowest_mixture_of_other_formulas": [{"formula": "Ti2SnC", "space_group": "P6_3/mmc", "share_of_atoms": 0.5, "formation_energy_eV_per_atom": -0.8, "structure_is_from": "the Materials Project"}, {"formula": "Zr2SnC", "space_group": "P6_3/mmc", "share_of_atoms": 0.5, "formation_energy_eV_per_atom": -0.879, "structure_is_from": "the Materials Project"}], "energy_above_that_mixture_meV_per_atom": 30}, "notes_on_the_results": {"notes": ["Through its 3 C, Zr shares edges with 3 Zr, and corners with 9 Zr (Zr–C–Zr 91 to 180°). Through its 3 C, Ti shares edges with 3 Ti, and corners with 9 Ti (Ti–C–Ti 97 to 180°). That count leaves out Sn.", "The formation energy is relative to ω-Zr (lower in r²SCAN than its usual form), ω-Ti (lower in r²SCAN than its usual form), grey Sn and graphite.", "No lower state came from starting with parallel or opposed spins."]}, "run_times": {"relaxation_and_ground_state": ["The learned potential PET-MAD, first guess at the structure, which DFT may not use (8 atoms): 14 s on 4 vCPUs (Intel Xeon).", "r²SCAN single point, 8 runs: from 8 s (8 atoms, 288 k-points, light settings) to 25 s (16 atoms, 144 k-points, spin-polarised, light settings) on 4 vCPUs (AMD EPYC), summing to 2.0 min.", "r²SCAN single point, 2 runs (16 atoms, 144 k-points, spin-polarised, light settings): 18 to 20 s each on 16 vCPUs (AMD EPYC).", "r²SCAN relaxation (8 atoms, 288 k-points, 5 steps): 17 s on 4 vCPUs (AMD EPYC).", "r²SCAN relaxation (8 atoms, 900 k-points, 5 steps): 13 s on 16 vCPUs (AMD EPYC).", "r²SCAN single point with band energies (8 atoms, 432 k-points, bands at 221 k-points): 8 s on 16 vCPUs (AMD EPYC).", "r²SCAN single point with density of states (8 atoms, 162 k-points, 1,296-point k-mesh for the density of states): 10 s on 4 vCPUs (AMD EPYC).", "r²SCAN+SOC single point with density of states (8 atoms, 162 k-points, 1,296-point k-mesh for the density of states): 18 s on 16 vCPUs (AMD EPYC).", "Together these used 31 vCPU-minutes."]}}